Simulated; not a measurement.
{"formula": "Ba2YBiO6", "space_group": "Fm-3m", "property": "Seebeck coefficient against doping and temperature", "of": {"carriers": "holes"}, "method": {"name": "Boltzmann equation at a constant relaxation time, on HSE06's bands with spin–orbit coupling", "program": "The DFT code and BoltzTraP2 26.3.1", "known_error": "In our only tests with gaps over 1 eV in r²SCAN, on three oxides and TiCoSb, whose gaps reach 2.2 eV, it fell short of all 14 measured coefficients, typically by a third. Our tests had bands that were fitted to HSE06's levels at fewer k-points."}, "notes": ["Each mass is that of one parabolic band with as many holes and the same conductivity or Seebeck coefficient.", "While one sign of carrier conducts, the coefficient depends on how the relaxation time changes with energy, and not on its length. The second set of values has scattering in proportion to the density of states, which in doped crystals missed measurements by more, nearly always falling short, and sometimes had the wrong sign.", "Doping only moves the Fermi level in the static crystal's bands, which is crude at 10²¹ per cm³. Phonon drag and polarons are left out, and whether the crystal can be so doped or so heated isn't calculated.", "The remaining notes are on the crystal's structure and ground state.", "A real form can lie above another if it is made at high pressure or temperature. DFT can also misrank two forms, as r²SCAN puts rutile above anatase, and hcp Co above bcc.", "The gap in r²SCAN is typically 20 to 30% too narrow, by our tests."], "caution": "Some of these results are doubtful; see the notes after them.", "structure": {"cell": {"a": 8.604}, "sites": [["Ba", "8c", 0.25, 0.25, 0.25], ["Y", "4a", 0, 0, 0], ["Bi", "4b", 0.5, 0.5, 0.5], ["O", "24e", 0.2571, 0, 0]], "relaxed_in": "r²SCAN", "starting_structure": "a measured one from the Crystallography Open Database"}, "values": {"net_doping_per_cm3": [1e+18, 1e+19, 1e+20, 1e+21], "seebeck_coefficient_microvolt_per_K": {"300 K": [753, 554, 358, 172], "600 K": [832, 634, 435, 240], "900 K": [872, 673, 475, 278]}, "seebeck_coefficient_with_scattering_by_density_of_states_microvolt_per_K": {"300 K": [691, 493, 300, 136], "600 K": [787, 589, 391, 200], "900 K": [837, 639, 441, 246]}, "conductivity_over_relaxation_time_1e18_per_ohm_m_s": {"300 K": [0.014, 0.14, 1.4, 14], "600 K": [0.013, 0.13, 1.3, 13], "900 K": [0.012, 0.12, 1.2, 12]}, "fermi_level_below_the_valence_band_top_eV": {"300 K": [-0.15, -0.09, -0.03, 0.04], "600 K": [-0.37, -0.25, -0.13, 0.0], "900 K": [-0.6, -0.43, -0.25, -0.06]}, "conductivity_mass_in_electron_masses": {"300 K": [2.1, 2.1, 2.1, 2.0], "600 K": [2.2, 2.2, 2.2, 2.2], "900 K": [2.4, 2.4, 2.4, 2.4]}, "seebeck_mass_in_electron_masses": {"300 K": [7.4, 7.5, 7.5, 7.5], "600 K": [6.9, 6.9, 6.9, 6.7], "900 K": [6.2, 6.2, 6.2, 6.1]}, "highest_power_factor_over_relaxation_time_1e10_W_per_m_K2_s": {"300 K": 41, "600 K": 74, "900 K": 90}, "doping_at_that_power_factor_per_cm3": {"300 K": 1e+21, "600 K": 1e+21, "900 K": 1e+21}, "seebeck_coefficient_at_that_power_factor_microvolt_per_K": {"300 K": 172, "600 K": 240, "900 K": 278}, "gap_of_these_bands_eV": 3.9}, "ground_state": {"method": "r²SCAN", "program": "dft", "energy_above_hull_meV_per_atom": 7, "magnetic_order": "none"}, "notes_on_the_results": {"notes": ["HSE06's levels were calculated at every k-point. A rough fit to them, from r²SCAN's bands, served only to choose the first of those k-points.", "The bands have a gap of 3.90 eV, against a gap of 2.85 eV in r²SCAN with spin–orbit coupling.", "Within 0.3 eV of their top, the valence bands have maxima at Γ (one valley, shared by 2 bands), at Γ (one valley, 0.02 eV lower), at L (4 valleys, 0.11 eV lower) and at L (4 valleys, 0.16 eV lower). Valleys with a barrier of under 15 meV between them count as one. Where two bands cross, the interpolation can make the crossing look like a valley.", "The sums count the calculated bands' states within 1.2 eV of the band edges, with BoltzTraP2's limit on the Fermi function's argument (fd._FD_XMAX) set to 60. For the second set, our script finds the mean squared velocity at each energy in bins of 0.005 meV, on up to eight randomly shifted k-meshes.", "BoltzTraP2 interpolated the bands from 97 k-points that symmetry leaves distinct, and misses further points near the edges by about 1 meV. As a check, the sums were repeated with those further points in the interpolation, with other random shifts. That changes the given tables of Seebeck coefficients and conductivities by 1% or less, with a coefficient's size taken as at least 86 μV/K and at most 500.", "The highest power factor is sought among the dopings of 10¹⁷ to 10²¹ per cm³ that give the coefficient the carriers' own sign, and leave the Fermi level within 0.5 eV of the gap. At 300, 600 and 900 K it is still rising at one of those limits.", "The remaining notes are on the crystal's structure and ground state.", "The crystal lies 7 meV per atom above another structure of this formula, one built by analogy with a form of Ba₂TbBiO₆, in space group C2/m."]}, "run_times": {"this_property": ["r²SCAN+SOC single point with band energies, 3 runs (10 atoms, 4×4×4 k-mesh): from 12 s (bands at 4 k-points) to 23 s (bands at 14 k-points) on 4 vCPUs (AMD EPYC), summing to 55 s.", "r²SCAN+SOC single point with band energies, 3 runs (10 atoms, 4×4×4 k-mesh): from 11 s (bands at 29 k-points) to 16 s (bands at 68 k-points) on 16 vCPUs (AMD EPYC), summing to 40 s.", "Gaussian-process model of a hybrid's correction to the bands, 3 runs: 1 to 2 s each on 4 vCPUs (Intel Xeon), summing to 4 s.", "HSE06+SOC single point with band energies, 3 runs (10 atoms, 3×3×3 k-mesh, light settings): from 70 s (bands at 20 k-points) to 8.3 min (bands at 147 k-points) on 16 vCPUs, summing to 11 min.", "BoltzTraP2, band interpolation and Boltzmann transport, 2 runs (10 atoms, 10 bands): 18 s (121 irreducible k-points) and 26 s (97 irreducible k-points) on 4 vCPUs (AMD EPYC).", "BoltzTraP2, band interpolation and search for valleys (10 atoms, 10 bands, 97 irreducible k-points): 5 s on 4 vCPUs (AMD EPYC).", "Together these used 3.3 vCPU-hours."]}}